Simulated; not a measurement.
{"property": "XPS core-level shifts at a defect", "host": "α-Al₂O₃", "formula": "Al2O3", "space_group": "R-3c", "defect": "Br on a site of O", "symbol": "Br_O(+1)", "charge": 1, "series": ["Core-level shifts of the host's atoms around a guest on a site of O in α-Al₂O₃"], "method": "Every value is calculated by DFT, and not measured, in the plane-wave PAW program VASP 6.6.1. The cell has 190 sites, on a lattice from r²SCAN in our DFT code, with one mean-value k-point, a cutoff of 410 eV and the PAW files Al_GW, Br_GW and O. The start is the lowest state of this charge in an earlier search of many sites, shapes and spins, in r²SCAN and HSE06. Its relaxation is in the meta-GGA r²SCAN, as a closed shell. That state's bonds, charges and core levels are used to choose at most three atoms, within 5.5 Å of the defect. On that structure, r²SCAN, the screened hybrid HSE06 and the GGA PBEsol give each one's binding energy as the difference of two total energies (ΔSCF), without and with a whole core hole. Its electron leaves the cell, the valence electrons relax, and the atoms and the other core electrons are held. The hole has no spin, and there is no spin–orbit coupling. Such an energy holds a constant of the PAW file, so only its shift is given, from a reference in the same supercell. Our own code aligns each cell with the perfect one by its far atoms' core levels, and takes out the potential of a charged defect's images, as Kumagai and Oba's point charges (Phys. Rev. B 89, 195205) in the crystal's calculated static permittivity. Bader charges are from critic2, with the smooth valence density summed in the whole density's basins, so they can differ from all-electron ones. The warm-ups start from neutral atoms' density, which in a charged cell draws a harmless warning from VASP's mixer (BRMIX).", "definitions": "A positive shift is to a higher binding energy. It's that between two peaks of one sample, with one Fermi level, in the limit of few defects. A defect that moves the Fermi level also moves all the peaks together, which isn't counted. A charged defect's own potential is counted, with no screening by free carriers or by a nearby defect of the other sign. The initial-state part is from the Kohn–Sham core level in the ground state, and the screening part is the rest, which is negative where the electrons screen the hole better than at the reference. The final state is the one that an SCF with a closed shell reached, and there are no satellites, widths or intensities. Few atoms lie beside a dilute defect, so a shift doesn't show that its peak could be seen. A small v is a vacancy.", "lab_check": "This method missed its lab check, whose mark was a mean miss of 25%. On 36 shifts of a host's atom with one or two known bonds changed, r²SCAN's mean miss was 0.63 eV, or 56% of the measured shifts' mean size (59% in HSE06 and 52% in PBEsol). Of the 34 that were measured at 0.3 eV or more, it gave 33 the right sign and 1 almost no shift, but it gave the smaller shift of Si–H in silicon the wrong sign. All are lines of O, C, Si, Ge or As, so no metal's line was checked, and none was measured at a lone defect in a bulk crystal. They are of the same bond at a surface, at an interface or in a film, where its strain, screening and charge differ. Our shift was too large in 13 of the 14 where our defect was charged (mostly O–H), and too small in 15 of the 22 where it was neutral. On 6 shifts between two forms of a guest, mostly in heavily doped or implanted samples, r²SCAN's mean miss was 2.55 eV (89%), with every sign right. Most of that miss is from two shifts in SiO₂ between forms of opposite charge, which it made about 2.5 times too large.", "known_error": "In our tests in r²SCAN, a cell about twice as large moved 35 shifts at 16 charged defects by a mean 0.02 eV (1.5% of their mean size) and at most 0.08, and 12 shifts at 6 neutral ones by a mean 0.04 eV (6%) and at most 0.15, at a deep defect in silicon. A cutoff of 600 eV with harder PAW files for the light elements moved 20 shifts by a mean 0.01 eV (0.7%). Like atoms' core levels in the perfect cells differ by up to 0.04 eV, and mostly by under 0.01, so a shift of under 0.1 eV means little. Searching 47 defects again, with three times the random moves, found a state that was over 0.1 eV lower at 5 of their 154 stable charges (3%), all in oxides.", "notes": ["A list of an atom's neighbours stops at twelve or fourteen, and may skip mere contacts, so more atoms can lie within its range of lengths.", "Br's own line isn't given, as this defect is the reference for Br's other forms in this crystal.", "In our tests on a few gas molecules, the frozen core of this PAW file for Al put two Al 2p shifts a mean 0.15 eV (12%) off all-electron ΔSCF's in PySCF."], "lines": [{"line": "Al 2p", "atom": "Al4", "which": "the Al whose bonds the defect changes most, or one of several such, which is on or near a site of its own, 2.3 Å from the nearest part of the defect", "neighbours_in_r²SCAN": "5 O at 1.75 to 2.10 Å and 1 Br at 2.31 Å", "Bader_charge_in_r²SCAN_e": 2.49, "against": "the line of Al in the perfect crystal", "shift_eV": {"r²SCAN": 0.59, "HSE06": 0.61, "PBEsol": 0.57}, "agreement_between_methods": "The three methods agree on the sign. They span 0.04 eV, or 7% of their mean size.", "parts_in_r²SCAN_eV": {"initial_state": 0.73, "screening": -0.14}, "alignment_and_images_included_in_r²SCAN_eV": 0.43, "reference_sites_in_r²SCAN": [{"neighbours": "6 O at 1.86 to 1.97 Å", "Bader_charge_e": 2.51}]}, {"line": "O 1s", "atom": "O18", "which": "of the O at and around the defect, the one with the largest initial-state shift, which is on or near a site of its own, 3.9 Å from the nearest part of the defect", "neighbours_in_r²SCAN": "4 Al at 1.75 to 2.07 Å", "Bader_charge_in_r²SCAN_e": -1.67, "against": "the line of O in the perfect crystal", "shift_eV": {"r²SCAN": 0.78, "HSE06": 0.78, "PBEsol": 0.75}, "agreement_between_methods": "The three methods agree on the sign. They span 0.03 eV, or 4% of their mean size.", "parts_in_r²SCAN_eV": {"initial_state": 0.69, "screening": 0.09}, "alignment_and_images_included_in_r²SCAN_eV": 0.42, "reference_sites_in_r²SCAN": [{"neighbours": "4 Al at 1.86 to 1.97 Å", "Bader_charge_e": -1.67}]}], "structure_in_r²SCAN": {"shape": "One Br lies on a 4-fold site of O, with 4 Al at 2.19 to 2.31 Å and 8 O at 2.70 to 2.79 Å.", "largest_force_eV_per_Å": 0.01, "triplet_above_the_closed_shell_at_this_structure_and_k_point_eV": 7.48, "nearest_and_most_shifted_atoms": {"columns": "atom, x, y and z (Å from the defect's middle), Bader charge (e), and initial-state shift (eV; Al 2p and O 1s) from its own site in the perfect crystal, or for one of the defect's own atoms from its reference", "rows": ["Br1 0.000 0.000 0.000 -0.85 –", "Al2 0.966 -1.678 -1.028 +2.48 +0.54", "Al3 -1.941 0.000 1.024 +2.48 +0.54", "Al4 0.835 1.558 1.483 +2.49 +0.73", "Al5 0.932 1.503 -1.484 +2.49 +0.72", "O6 0.109 2.700 0.024 -1.67 +0.41", "O7 2.289 1.443 -0.029 -1.67 +0.41", "O8 -0.932 -1.231 2.223 -1.67 +0.50", "O9 -0.606 -1.417 -2.227 -1.67 +0.49", "O10 -0.881 1.318 2.228 -1.66 +0.42", "O11 1.580 -0.103 -2.231 -1.66 +0.42", "O12 1.728 0.078 2.184 -1.67 +0.52", "O13 -0.798 1.538 -2.188 -1.67 +0.52", "O14 -0.104 -2.791 -0.048 -1.67 +0.49", "O15 -2.374 -1.480 0.042 -1.67 +0.49", "O16 2.503 -1.480 -0.048 -1.67 +0.49", "O17 1.659 -2.692 -2.268 -1.67 +0.69", "O18 -3.167 0.092 2.263 -1.67 +0.69", "O19 1.584 2.970 2.205 -1.67 +0.57", "O20 1.779 2.856 -2.210 -1.67 +0.57"]}, "primitive_cell_Å": ["-4.7596 0.0000 0.0000", "2.3798 -4.1219 0.0000", "-2.3798 1.3740 4.3321"], "supercell_matrix": [[-2, -3, -1], [0, 2, -1], [3, 0, -1]], "nearest_image_Å": 12.7}, "run_times": ["r²SCAN relaxation in VASP, with core levels and a triplet's single point (190 atoms): 605 s on 16 vCPUs (AMD EPYC).", "r²SCAN relaxation of the perfect cell in VASP, with core levels and Bader charges (190 atoms): 284 s on 16 vCPUs (AMD EPYC).", "r²SCAN single point in VASP, and its Bader charges in critic2, 2 runs (190 atoms): 223 to 226 s each on 16 vCPUs (AMD EPYC, Intel Xeon).", "r²SCAN single points without a core hole and with each, in VASP, from a semilocal warm-up, 3 runs (190 atoms): 305 to 729 s each on 16 vCPUs (AMD EPYC, Intel Xeon).", "HSE06 single point without a core hole, in VASP, from a semilocal warm-up, 2 runs (190 atoms): 979 to 1,035 s each on 16 vCPUs (AMD EPYC).", "HSE06 single point with a core hole, in VASP, from a semilocal warm-up, 4 runs (190 atoms): 1,044 to 1,133 s each on 16 vCPUs (AMD EPYC, Intel Xeon).", "PBEsol single points without a core hole and with each, in VASP, from a semilocal warm-up, 3 runs (190 atoms): 177 to 437 s each on 16 vCPUs (AMD EPYC).", "PBEsol single point without a core hole, in VASP, from a semilocal warm-up (190 atoms): 63 s on 16 vCPUs (Intel Xeon)."]}